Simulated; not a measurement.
{"formula": "Pm2UO6", "space_group": "Immm", "property": "relaxed structure and formation energy", "method": {"name": "r²SCAN", "program": "Our DFT code, and our DFT code for spin–orbit coupling", "known_error": "On compounds of Pa to Cm in our tests, with or without rVV10, it missed over 50 measured formation enthalpies by 0.07 to 0.08 eV per atom and 147 volumes by 2.2% on average. Its competing phases and elements may have used any of our builds. Put on one zero, their energies agreed within 0.13 meV per atom in nine of ten, but about one magnetic run in fifty ended in another state."}, "notes": ["A learned potential took the relaxation's first steps, and DFT finished it. No distortion of lower symmetry was looked for, except any that an order of spins or orbitals brings, so the crystal may be unstable against one.", "The values with spin–orbit coupling rest on a further run, with no atom moved. All the others leave it out. With Pa to Cm we haven't tested the coupling's effect on the formation energy against measurement, and it can differ much between functionals and between programs.", "The hull is built from a list of measured and predicted phases of these elements, in the same method. Most of those were relaxed by a learned potential and then loosely by DFT, which in a few left the potential's cell as it was.", "The density takes Pm's mass number as 145.", "A label such as O1 counts that element's sites, in the structure's order.", "The formation energy is relative to double hcp Pm, α-U and O₂ molecules.", "Our list of phases has no other structure of this formula, so none was compared.", "Pm is calculated as trivalent, with its 4f electrons held in the core, so their moment and levels are left out. Its PAW file is pslibrary's, regenerated with an added f projector that was set by agreement with VASP.", "Where empty 5f levels set the gap, that in r²SCAN can be far narrower than a hybrid functional's, and we haven't tested it against measurement."], "structure": {"cell": {"a": 3.892, "b": 5.464, "c": 11.303}, "sites": [["Pm", "4i", 0, 0, 0.3348], ["U", "2a", 0, 0, 0], ["O", "4h", 0, 0.2745, 0.5], ["O", "8l", 0, 0.2364, 0.1523]], "relaxed_in": "r²SCAN", "before_relaxation": {"source": "a calculated one from the Alexandria database", "space_group": "Immm", "cell": {"a": 3.912, "b": 5.488, "c": 11.347}, "sites": [["Pm", "4i", 0, 0, 0.3349], ["U", "2a", 0, 0, 0], ["O", "4h", 0, 0.2739, 0.5], ["O", "8l", 0, 0.2369, 0.1526]]}}, "values": {"formation_energy_eV_per_atom": -3.664, "energy_above_hull_meV_per_atom": 0, "band_gap_eV": 1.92, "gap_is_direct": false, "least_direct_gap_eV": 1.99, "density_g_per_cm3": 8.62, "volume_Å3_per_atom": 13.35, "magnetic_order_without_4f_moments": "none", "formation_energy_with_spin_orbit_eV_per_atom": -3.69, "band_gap_with_spin_orbit_eV": 1.84, "least_direct_gap_with_spin_orbit_eV": 1.91, "dimensions_of_bonding": 3, "is_polar": false, "nearest_neighbours_Å": {"U–O": 2.15, "Pm–O": 2.39}, "neighbours": {"Pm": "8 O (2 at 2.39 and 6 at 2.43 Å) [PmO₈ cube]", "U": "8 O (4 at 2.15 and 4 at 2.30 Å) [UO₈ cube]", "O1": "2 U at 2.30 Å and 2 Pm at 2.39 Å", "O2": "1 U at 2.15 Å and 3 Pm at 2.43 Å"}, "shortest_distances_of_other_pairs_Å": {"Pm–Pm": 3.73, "Pm–U": 3.78, "U–U": 3.89}, "lowest_mixture_of_other_formulas": [{"formula": "Pm3U2O10", "space_group": "P-1", "share_of_atoms": 0.741, "formation_energy_eV_per_atom": -3.702, "structure_is_by_analogy": true}, {"formula": "Pm6UO12", "space_group": "R-3", "share_of_atoms": 0.235, "formation_energy_eV_per_atom": -3.709, "structure_is_by_analogy": true}, {"formula": "O2", "space_group": "C2/m", "share_of_atoms": 0.025, "formation_energy_eV_per_atom": -0.028, "structure_is_from": "the Materials Project"}], "energy_above_that_mixture_meV_per_atom": -52}, "notes_on_the_results": {"notes": ["The earlier builds can't add it with PAW files that hold 4f electrons in the core. The two runs' gaps are 1.86 eV with the coupling and 1.94 eV without it, and the gap that is given adds that change to the ground state's own.", "Through its 8 O, Pm shares edges with 7 Pm and 5 U. Through its 8 O, U shares edges with 10 Pm and 2 U.", "The relaxed crystal is itself among the listed phases, one built by analogy.", "Formation energies here have false steps from one lanthanide to the next. In our tests against measurement, and relative to La₂O₃, the sesquioxides in plain r²SCAN are bound too weakly by 0.4 eV for each Pr, 0.25 for Nd and 0.1 for Sm, and too strongly for Tb to Tm. The steps are smaller in alloys. The energy above the hull mostly cancels these steps. These calculations overstate the lanthanides' contraction. In our r²SCAN tests against measured cells, insulators' volumes were typically 2% too large with Pr or Nd and 1 to 2% too small with Dy to Tm, against 0.5% too large with Y, La or Lu.", "Promethium and uranium have no stable isotopes, so this crystal is radioactive.", "No moments survive from a start with parallel spins.", "The band gap is indirect, from a point near k = (0.39, 0, 0) to the zone-boundary point k = (0.5, 0, 0.5). The least direct gap lies at a point near k = (0.43, 0, 0.03). Here k is in the reciprocal axes of the conventional cell."]}, "run_times": {"relaxation_and_ground_state": ["The learned potential PET-OMat, first guess at the structure, which DFT may not use (9 atoms): 4 s on 4 vCPUs (AMD EPYC).", "Our DFT code, r²SCAN single point, 2 runs (9 atoms): 13 s (72 k-points, spin-polarised) and 21 s (320 k-points) on 4 vCPUs (Intel Xeon).", "Our DFT code, r²SCAN relaxation (9 atoms, 72 k-points, 7 steps): 24 s on 4 vCPUs (Intel Xeon).", "Our DFT code, r²SCAN single point with band energies, 3 runs (9 atoms, 72 k-points): from 10 s (bands at 98 k-points) to 13 s (bands at 17 k-points) on 4 vCPUs (Intel Xeon), summing to 33 s.", "Our DFT code, r²SCAN single point with band energies (9 atoms, 48 k-points, bands at 13 k-points): 7 s on 4 vCPUs (Intel Xeon).", "Our DFT code, r²SCAN+SOC single point with band energies (9 atoms, 48 k-points, bands at 13 k-points, with a search for the band edges over many further k-points): 47 s on 4 vCPUs (Intel Xeon).", "Together these used 9.9 vCPU-minutes."]}}